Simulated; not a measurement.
{"formula": "ZrSe2", "space_group": "P6_3mc", "property": "Seebeck coefficient against doping and temperature", "of": {"carriers": "electrons"}, "method": {"name": "Boltzmann equation at a constant relaxation time, on r²SCAN's bands with spin–orbit coupling and without rVV10", "program": "The DFT code and BoltzTraP2 26.3.1", "known_error": "In our tests on 18 doped crystals with gaps under 1 eV in r²SCAN, it missed 76 measured coefficients by 24 μV/K in the median, and nine in ten by under 100. Our checks add no k-points between the lines that a note describes, so a value can occasionally be off by several times what they show, above all where many bands cross near an edge, as in a supercell."}, "notes": ["Each mass is that of one parabolic band with as many electrons and the same conductivity or Seebeck coefficient. Those are of the electrons alone, and count the undoped crystal's own among them.", "While one sign of carrier conducts, the coefficient depends on how the relaxation time changes with energy, and not on its length. The second set of values has scattering in proportion to the density of states, which in doped crystals missed measurements by more, nearly always falling short, and sometimes had the wrong sign.", "Doping only moves the Fermi level in the static crystal's bands, which is crude at 10²¹ per cm³. Phonon drag and polarons are left out, and whether the crystal can be so doped or so heated isn't calculated."], "caution": "Some of these results are doubtful; see the notes after them.", "values": {"net_doping_per_cm3": [1e+18, 1e+19, 1e+20, 1e+21], "seebeck_coefficient_microvolt_per_K": {"300 K": [-669, -470, -273, -87], "600 K": [-475, -528, -334, -140], "900 K": [-49, -300, -364, -174]}, "seebeck_coefficient_with_scattering_by_density_of_states_microvolt_per_K": {"300 K": [-653, -455, -260, -81], "600 K": [96, -494, -323, -130], "900 K": [256, 72, -332, -160]}, "seebeck_coefficient_by_axis_microvolt_per_K": {"a": {"300 K": [-669, -471, -273, -87], "600 K": [-531, -529, -334, -140], "900 K": [-137, -356, -366, -174]}, "c": {"300 K": [-636, -438, -243, -77], "600 K": [624, -319, -312, -124], "900 K": [473, 488, -95, -150]}}, "conductivity_over_relaxation_time_1e18_per_ohm_m_s": {"300 K": [0.045, 0.45, 4.5, 42], "600 K": [0.06, 0.42, 4.2, 40], "900 K": [0.57, 0.68, 4.0, 38]}, "conductivity_over_relaxation_time_by_axis_1e18_per_ohm_m_s": {"a": {"300 K": [0.067, 0.67, 6.7, 63], "600 K": [0.086, 0.63, 6.3, 60], "900 K": [0.73, 0.95, 6.0, 57]}, "c": {"300 K": [0.00081, 0.0081, 0.076, 0.57], "600 K": [0.0089, 0.0072, 0.061, 0.53], "900 K": [0.24, 0.14, 0.069, 0.47]}}, "undoped_seebeck_coefficient_microvolt_per_K": {"300 K": 116, "600 K": 11, "900 K": -14}, "undoped_seebeck_coefficient_with_scattering_by_density_of_states_microvolt_per_K": {"300 K": 931, "600 K": 431, "900 K": 269}, "undoped_seebeck_coefficient_by_axis_microvolt_per_K": {"a": {"300 K": -27, "600 K": -103, "900 K": -102}, "c": {"300 K": 1144, "600 K": 643, "900 K": 469}}, "undoped_conductivity_over_relaxation_time_1e18_per_ohm_m_s": {"300 K": 4.3e-05, "600 K": 0.045, "900 K": 0.57}, "undoped_conductivity_over_relaxation_time_by_axis_1e18_per_ohm_m_s": {"a": {"300 K": 5.6e-05, "600 K": 0.058, "900 K": 0.72}, "c": {"300 K": 1.6e-05, "600 K": 0.021, "900 K": 0.26}}, "undoped_carriers_of_each_sign_per_cm3": {"300 K": 390000000000000.0, "600 K": 4.7e+17, "900 K": 6.5e+18}, "fermi_level_above_the_conduction_band_bottom_eV": {"300 K": [-0.14, -0.08, -0.02, 0.08], "600 K": [-0.32, -0.21, -0.09, 0.07], "900 K": [-0.38, -0.33, -0.17, 0.04]}, "conductivity_mass_in_electron_masses": {"300 K": [0.63, 0.63, 0.63, 0.67], "600 K": [0.67, 0.67, 0.67, 0.7], "900 K": [0.71, 0.71, 0.71, 0.74]}, "seebeck_mass_in_electron_masses": {"300 K": [3.9, 3.9, 3.8, 3.0], "600 K": [3.1, 3.1, 3.1, 2.8], "900 K": [2.8, 2.8, 2.7, 2.5]}, "highest_power_factor_over_relaxation_time_1e10_W_per_m_K2_s": {"300 K": 43, "600 K": 81, "900 K": 120}, "doping_at_that_power_factor_per_cm3": {"300 K": 3e+20, "600 K": 7e+20, "900 K": 1e+21}, "seebeck_coefficient_at_that_power_factor_microvolt_per_K": {"300 K": -170, "600 K": -171, "900 K": -174}, "gap_of_these_bands_eV": 0.61}, "structure": {"cell": {"a": 3.791, "c": 12.539}, "sites": [["Zr", "2b", "1/3", "2/3", 0], ["Se", "2a", 0, 0, 0.1252], ["Se", "2b", "1/3", "2/3", 0.3752]], "relaxed_in": "r²SCAN+rVV10", "starting_structure": "a calculated one from the Open Quantum Materials Database"}, "ground_state": {"method": "r²SCAN+rVV10", "program": "dft", "energy_above_hull_meV_per_atom": 6, "magnetic_order": "none"}, "notes_on_the_results": {"notes": ["The undoped crystal's own electrons and holes change the coefficient by 10 μV/K or more up to 10¹⁸ per cm³ at 600 K and up to 10¹⁹ at 900 K, and the second set's often at heavier doping and lower temperature too. Those values hang on the gap, and on giving electrons and holes the same relaxation time. r²SCAN usually makes a gap too narrow. HSE06 gives these bands a gap of 0.92 eV.", "The bands have a gap of 0.61 eV, against a gap of 0.77 eV without spin–orbit coupling.", "The sums count the calculated bands' states within 1.2 eV of the band edges, with BoltzTraP2's limit on the Fermi function's argument (fd._FD_XMAX) set to 60. For the second set, our script finds the mean squared velocity at each energy in bins of 0.005 meV, on up to eight randomly shifted k-meshes.", "BoltzTraP2 interpolated the bands from 767 k-points that symmetry leaves distinct, and misses further points near the edges by about 1 meV. The crystal's lattice planes lie up to 12.5 Å apart, so each k-point near a band edge was put on a line of 12 across the zone, at right angles to those planes. As a check, the sums were repeated with lines of half as many, and with a Fourier series that is smoother from one line to the next, each time with other random shifts. That changes the given tables of Seebeck coefficients and conductivities by 3% or less, with a coefficient's size taken as at least 86 μV/K and at most 500.", "The undoped values hang on the gap, and the coefficient above all on the assumption that electrons and holes have the same relaxation time. At 900 K the two sets disagree even in its sign, so the bands alone don't settle it. At 300 K they hold only for a perfect crystal, since a real one's defects can outnumber so few carriers.", "The values without an axis are for grains of all orientations side by side. It can conduct under 5% as well along c as it does at best, so the coefficient there is of little use, and a few carriers of the other sign can set it.", "The highest power factor is sought among the dopings of 10¹⁷ to 10²¹ per cm³ that give the coefficient the carriers' own sign, and leave the Fermi level within 0.5 eV of the gap. At 900 K it is still rising at one of those limits.", "The remaining notes are on the crystal's structure and ground state.", "The crystal's relaxation began in space group Cmc2_1 with 6 atoms in the primitive cell, and ended within 0.03 Å of the higher symmetry of space group P6_3mc.", "The crystal lies 6 meV per atom above another structure of this formula, one from the Materials Project in space group P-3m1.", "At its size, the gap in r²SCAN+rVV10 is typically 20 to 40% too narrow, by our tests, and can be under half the real one."]}, "run_times": {"this_property": ["r²SCAN single point, 2 runs (6 atoms): 10 s (72 k-points) and 14 s (300 k-points) on 4 vCPUs.", "r²SCAN single point with band energies, 2 runs (6 atoms, 144 k-points): 11 s (bands at 13 k-points) and 24 s (bands at 154 k-points) on 4 vCPUs.", "r²SCAN+SOC single point with band energies, 3 runs (6 atoms, 128 k-points): from 17 s (bands at 62 k-points) to 42 s (bands at 249 k-points) on 16 vCPUs (AMD EPYC), summing to 90 s.", "r²SCAN+SOC single point with band energies, 2 runs (6 atoms, 128 k-points, bands at 163 k-points): 4.7 to 5.0 min each on 4 vCPUs (Intel Xeon).", "BoltzTraP2, band interpolation and Boltzmann transport, 3 runs (6 atoms, 20 bands): from 28 s (638 irreducible k-points) to 36 s (767 irreducible k-points) on 4 vCPUs (AMD EPYC), summing to 93 s.", "Together these used 73 vCPU-minutes."]}}